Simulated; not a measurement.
{"formula": "SrGaAl", "space_group": "P4/nmm", "property": "electric field gradients and quadrupole couplings", "method": {"name": "r²SCAN", "program": "dft", "known_error": "In our tests on 74 crystals, 83 quadrupole couplings of various elements lay typically 10% from the measured ones, and within 25% four times in five, though small ones can be far off."}, "notes": ["The gradients are for atoms at rest. Vzz is the tensor's principal value of largest size. A coupling is the size of eQVzz/h, for the isotope's tabulated quadrupole moment Q (Stone, IAEA, INDC(NDS)-0833, 2021)."], "caution": "Some of these results are doubtful; see the notes after them.", "structure": {"origin_choice": 2, "cell": {"a": 4.385, "c": 7.754}, "sites": [["Sr", "2c", 0.25, 0.25, 0.3267], ["Ga", "2c", 0.25, 0.25, 0.7939], ["Al", "2a", 0.75, 0.25, 0]], "relaxed_in": "r²SCAN", "starting_structure": "a calculated one from the Alexandria database"}, "values": {"sites": {"Sr": {"Vzz_1e21_V_per_m2": 1.31, "asymmetry": 0.0, "isotope": "87Sr", "quadrupole_coupling_size_MHz": 9.63, "highest_NQR_line_MHz": 1.6}, "Ga": {"Vzz_1e21_V_per_m2": -0.23, "asymmetry": 0.0, "isotope": "69Ga", "quadrupole_coupling_size_MHz": 0.954, "highest_NQR_line_MHz": 0.477}, "Al": {"Vzz_1e21_V_per_m2": -1.63, "asymmetry": 0.0, "Vzz_axis": "along c", "isotope": "27Al", "quadrupole_coupling_size_MHz": 5.78, "highest_NQR_line_MHz": 1.73}}}, "ground_state": {"method": "r²SCAN", "program": "dft", "energy_above_hull_meV_per_atom": 0, "magnetic_order": "none"}, "notes_on_the_results": {"notes": ["By Löwdin's projections, Al's p orbital along the axis of Vzz holds 0.74 electrons, and the two across it 0.62 each on average. These counts move charge from anions to cations, so they compare only between sites with like neighbours, and to about 0.03 electron. In our tests an imbalance of under 0.2 electron followed the gradient poorly.", "At Sr and Ga, a coarser mesh of k-points may change the gradient by up to a quarter, or by 0.04 × 10²¹ V/m² where it is small."]}, "run_times": {"this_property": ["r²SCAN single point with electric field gradients (6 atoms, 2,700 k-points): 8 s on 16 vCPUs (AMD EPYC).", "r²SCAN single point with electric field gradients (6 atoms, 1,200 k-points): 12 s on 4 vCPUs (AMD EPYC).", "r²SCAN single point (6 atoms, 576 k-points): 13 s on 4 vCPUs (AMD EPYC).", "Together these used 3.8 vCPU-minutes."]}}